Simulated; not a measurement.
{"formula": "MgPt6Al", "space_group": "P4/mmm", "property": "Bader charges", "method": {"name": "r²SCAN, with Bader's analysis of the density", "program": "our DFT code", "known_error": "In our tests on over 100 crystals, our DFT code's and VASP's mean charges of an element differed by 0.01 e in the median, and by about 0.3 e at most, in perchlorates, where our DFT code's match a calculation with all the electrons."}, "notes": ["Sites are numbered by element in the order of the structure's list, and are given only where an element's atoms differ by 0.05 e or more.", "A Bader charge is not an oxidation state: in a salt it's usually smaller, and in an alloy it also counts how the atoms share the space.", "Our own script averages the atoms' charges, and gives any maximum of the density on a bond between two like atoms of a non-metal or metalloid to those atoms.", "Electrons between the atoms, as in an electride, count as an atom's unless the density has a maximum there.", "The values leave out spin–orbit coupling."], "values": {"mean_charges_e": {"Mg": 1.66, "Pt": -0.64, "Al": 2.18}, "charges_of_unlike_sites_e": {"Pt1": -0.59, "Pt2": -0.66, "Pt3": -0.65}, "mean_basin_volumes_Å3": {"Mg": 4.9, "Pt": 18.2, "Al": 5.1}}, "structure": {"cell": {"a": 3.911, "c": 7.808}, "sites": [["Mg", "1a", 0, 0, 0], ["Pt", "1c", 0.5, 0.5, 0], ["Pt", "1d", 0.5, 0.5, 0.5], ["Pt", "4i", 0, 0.5, 0.2554], ["Al", "1b", 0, 0, 0.5]], "relaxed_in": "r²SCAN", "starting_structure": "a calculated one from the Alexandria database"}, "ground_state": {"method": "r²SCAN", "program": "our DFT code", "energy_above_hull_meV_per_atom": 8, "magnetic_order": "none"}, "run_times": {"this_property": ["Our DFT code, r²SCAN single point with Bader charges (8 atoms, 810 k-points): 22 s on 4 vCPUs (AMD EPYC)."]}}